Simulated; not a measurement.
{"material": "AlN with B on 16.7% of the cation sites and Y on 16.7% of the cation sites, stress-free", "series": ["AlN with n B on cation sites and n Y on cation sites, in a cell of 48 formula units, stress-free: the number n changes", "AlN with 8 X on cation sites and 8 Y on cation sites, in a cell of 48 formula units, stress-free: the element X changes", "AlN with 8 B on cation sites and 8 X on cation sites, in a cell of 48 formula units, stress-free: the element X changes"], "method": "Plane-wave PAW DFT in our DFT code, with static nuclei, in a neutral periodic cell of 48 formula units, Al32B8Y8N48. Structures were searched with the learned potential PET-MAD, which also proposed the steps, and relaxed on r²SCAN+rVV10's forces at the k-point (¼, ¼, ¼). Values in r²SCAN, PBEsol and LDA are each relaxed again in that functional, on its own lattice, and HSE06's are single points on the r²SCAN+rVV10 structures. Energies, gaps and charges are taken on four k-points that include Γ, after a search for lower electronic states, which also tries spin in the main method, and in the others if the gap is narrow. A gap is between the last filled and the first empty level there, a defect's included. The smooth cutoff is centred at 570 eV, or 510 eV in HSE06. The cell's size and c/a are free, and it keeps its hexagonal or cubic shape. The cations are in one fixed quasi-random arrangement. Coordinations are Hoppe's effective ones, with their weighted bond lengths. The layered structure is the wurtzite's own cell, relaxed with each column's mean buckling held at zero, so it needn't be a minimum. Rock salt and zinc blende have a quasi-random arrangement of their own. Two cells' levels are lined up by the mean electrostatic potential at their N atoms. There is no vibrational, surface or interface energy.", "known_errors": ["The checks against measurements give mean differences, for r²SCAN+rVV10 unless another method is named. Our marks were set beforehand. A value's is in brackets, and changes between compositions or stresses have to be within 50% of their size, with 80% going the right way.", "The lattice constant a, against AlScN and GaScN films: 0.8% off on 13 values (mark 1%); the changes are 31% off; 9 of 9 go the right way. This met our marks.", "The ratio c/a, against AlScN, AlBN, GaScN and ZnMgO films: 0.9% off on 20 values (mark 1.5%); the changes are 33% off; 12 of 12 go the right way. This met our marks.", "The HSE06 gap, against AlScN, AlBN, AlYN and ZnMgO films: 12% off on 13 values (mark 10%); the changes are 39% off; 7 of 8 go the right way. This missed our marks.", "The dopant's share past which rock salt is lower than wurtzite, against where it first appears in films: 33% off on 4 values (mark 25%). This missed our marks. It's 49% against 35 to 40% in AlScN, 37% against 58% in ZnMgO, and 19% against 30% in AlCrN.", "Other dopants weren't checked, nor the effects of vacancies or strain.", "VASP's r²SCAN+rVV10 differs by 1% on 7 energies (of 339 meV per formula unit on average).", "In undoped crystals, on 33 energies (of 350 meV per formula unit on average), the differences from the RPA are 3% for r²SCAN+rVV10, 5% for r²SCAN, 9% for PBEsol, 6% for LDA and 4% for HSE06.", "A doped cell's stress-free phases are searched twice, the second time harder. So a lower form may remain.", "Another quasi-random arrangement of the dopants changed 36 energies between phases by 5% on average, and 27 meV per formula unit at most."], "energy_over_the_wurtzite_phase_meV_per_formula_unit": {"layered hexagonal (held flat)": {"r²SCAN+rVV10": 266.8, "r²SCAN": 264.7, "PBEsol": 245.9, "LDA": 256.3, "HSE06": 264.3, "methods_agree_on_the_sign": "yes"}, "zinc blende": {"r²SCAN+rVV10": 62.2, "r²SCAN": 65.1, "PBEsol": 54.9, "LDA": 52.7, "HSE06": 68.8, "methods_agree_on_the_sign": "yes"}}, "lowest_of_these": {"r²SCAN+rVV10": "wurtzite", "r²SCAN": "wurtzite", "PBEsol": "wurtzite", "LDA": "wurtzite", "HSE06": "wurtzite"}, "changes": {"from": "AlN, stress-free", "the layered hexagonal (held flat) phase's energy over the wurtzite phase's, in meV per formula unit": {"r²SCAN+rVV10": 49.4, "r²SCAN": 37.3, "PBEsol": 61.2, "LDA": 75.1, "HSE06": 48.4, "methods_agree_on_the_sign": "yes"}, "the zinc blende phase's energy over the wurtzite phase's, in meV per formula unit": {"r²SCAN+rVV10": 14.3, "r²SCAN": 16.8, "PBEsol": 10.4, "LDA": 7.6, "HSE06": 16.5, "methods_agree_on_the_sign": "yes"}, "the wurtzite phase's gap, in eV": {"r²SCAN+rVV10": -2.15, "r²SCAN": -2.18, "PBEsol": -1.83, "LDA": -2.09, "HSE06": -2.15, "methods_agree_on_the_sign": "yes"}, "the wurtzite phase's last filled and first empty levels, in eV": {"HSE06": [0.95, -1.19]}}, "phases": {"wurtzite": {"search": "PET-MAD relaxed 59 starts, of which 59 kept this phase, and r²SCAN+rVV10 refined 2.", "r²SCAN+rVV10": {"a_A": 3.218, "c_A": 4.868, "c_over_a": 1.513, "mean_u": 0.3858, "least_and_most_buckling_of_a_column_A": [0.03, 0.85], "volume_per_cation_site_A3": 21.83, "by_element": {"Al": {"coordination": 3.9, "bond_A": 1.897, "bader_charge_e": 2.49}, "B": {"coordination": 3.0, "bond_A": 1.517, "bader_charge_e": 2.25}, "Y": {"coordination": 4.3, "bond_A": 2.239, "bader_charge_e": 1.99}, "N": {"coordination": 2.6, "bond_A": 1.751, "bader_charge_e": -2.37}}}, "r²SCAN": {"a_A": 3.225, "c_A": 4.875}, "PBEsol": {"a_A": 3.223, "c_A": 4.863}, "LDA": {"a_A": 3.195, "c_A": 4.827}, "gap_eV": {"r²SCAN+rVV10": 2.74, "r²SCAN": 2.72, "PBEsol": 2.28, "LDA": 2.33, "HSE06": 3.48}}, "layered hexagonal (held flat)": {"r²SCAN+rVV10": {"a_A": 3.365, "c_A": 4.509, "c_over_a": 1.34, "mean_u": 0.5, "least_and_most_buckling_of_a_column_A": [0.0, 0.0], "volume_per_cation_site_A3": 22.1, "by_element": {"Al": {"coordination": 3.9, "bond_A": 1.923, "bader_charge_e": 2.5}, "B": {"coordination": 2.4, "bond_A": 1.429, "bader_charge_e": 2.21}, "Y": {"coordination": 4.5, "bond_A": 2.243, "bader_charge_e": 1.99}, "N": {"coordination": 2.7, "bond_A": 1.755, "bader_charge_e": -2.37}}}, "r²SCAN": {"a_A": 3.367, "c_A": 4.539}, "PBEsol": {"a_A": 3.384, "c_A": 4.443}, "LDA": {"a_A": 3.359, "c_A": 4.389}, "gap_eV": {"r²SCAN+rVV10": 2.39, "r²SCAN": 2.4, "PBEsol": 2.01, "LDA": 1.97, "HSE06": 3.1}, "last_filled_and_first_empty_levels'_shifts_from_the_wurtzite_phase_eV": {"HSE06": [0.24, -0.14]}}, "rock salt": {"search": "PET-MAD relaxed 27 starts, of which 0 kept this phase, and r²SCAN+rVV10 refined 2.", "not_found": "In r²SCAN+rVV10 it distorted past our own limit of 0.40 Å rms. It ended 0.65 Å rms from that lattice's sites. That end lies at +273.5 meV per formula unit from the wurtzite phase."}, "zinc blende": {"search": "PET-MAD relaxed 67 starts, of which 67 kept this phase, and r²SCAN+rVV10 refined 4.", "r²SCAN+rVV10": {"a_A": 4.42, "volume_per_cation_site_A3": 21.59, "by_element": {"Al": {"coordination": 3.9, "bond_A": 1.899, "bader_charge_e": 2.48}, "Y": {"coordination": 4.2, "bond_A": 2.241, "bader_charge_e": 1.98}, "B": {"coordination": 3.2, "bond_A": 1.539, "bader_charge_e": 2.21}, "N": {"coordination": 2.7, "bond_A": 1.758, "bader_charge_e": -2.35}}}, "r²SCAN": {"a_A": 4.428}, "PBEsol": {"a_A": 4.415}, "LDA": {"a_A": 4.38}, "gap_eV": {"r²SCAN+rVV10": 2.27, "r²SCAN": 2.27, "PBEsol": 1.82, "LDA": 1.84, "HSE06": 2.94}, "last_filled_and_first_empty_levels'_shifts_from_the_wurtzite_phase_eV": {"HSE06": [0.19, -0.35]}}}, "r²SCAN+rVV10_structure_of_the_wurtzite_phase": {"cell_A": [[9.655, 0.0, 0.0], [0.0, 11.148, 0.0], [0.0, 0.0, 9.737]], "fractional_positions": {"Al": "0.9909 0.0171 0.9979; 0.1702 0.2274 0.9928; 0.9956 0.1631 0.2431; 0.9863 0.0110 0.4942; 0.1446 0.2520 0.4798; 0.9919 0.1765 0.7411; 0.1865 0.4055 0.7533; 0.0065 0.6796 0.2514; 0.1690 0.9471 0.2457; 0.9949 0.4979 0.5187; 0.9868 0.6816 0.7540; 0.1499 0.9445 0.7486; 0.3276 0.1621 0.2460; 0.5061 0.3905 0.2618; 0.4975 0.2232 0.5154; 0.3445 0.4809 0.0053; 0.5011 0.7670 0.9774; 0.4957 0.9261 0.2307; 0.5050 0.7454 0.5126; 0.4750 0.9139 0.7415; 0.8294 0.2410 0.9970; 0.6657 0.1561 0.2489; 0.6671 0.9813 0.4932; 0.8173 0.2410 0.5071; 0.6646 0.1362 0.7513; 0.8155 0.4036 0.7466; 0.6702 0.5020 0.0039; 0.8405 0.9130 0.2296; 0.6608 0.4907 0.5205; 0.8279 0.7462 0.5072; 0.6733 0.6699 0.7577; 0.8238 0.9182 0.7614", "B": "0.1755 0.4510 0.2620; 0.3135 0.0001 0.9820; 0.2783 0.0483 0.5163; 0.3635 0.1263 0.7592; 0.5136 0.4696 0.7845; 0.3906 0.6388 0.7877; 0.7192 0.0184 0.0169; 0.8337 0.7174 0.0153", "Y": "0.0153 0.4925 0.9703; 0.1750 0.7729 0.9679; 0.1693 0.7723 0.4971; 0.4944 0.2386 0.9698; 0.3224 0.6628 0.2251; 0.3352 0.4814 0.4998; 0.8624 0.4184 0.2602; 0.6564 0.6797 0.2505", "N": "0.9948 0.0049 0.1895; 0.1623 0.2263 0.1837; 0.9794 0.1712 0.4363; 0.1324 0.4126 0.4057; 0.9803 0.0109 0.6885; 0.1376 0.2694 0.6663; 0.9955 0.1785 0.9340; 0.2097 0.3852 0.9359; 0.0737 0.5279 0.1889; 0.1497 0.7843 0.2312; 0.9771 0.6529 0.4430; 0.1748 0.9726 0.4461; 0.0146 0.5080 0.7154; 0.1414 0.7767 0.7267; 0.9597 0.6833 0.9441; 0.1588 0.9605 0.9407; 0.3329 0.0079 0.1611; 0.4996 0.2338 0.2021; 0.3224 0.1619 0.4475; 0.5251 0.3851 0.4548; 0.3136 0.0209 0.6671; 0.4832 0.1984 0.7127; 0.3175 0.1292 0.9076; 0.5132 0.4363 0.9272; 0.3263 0.4576 0.2116; 0.4879 0.7751 0.1604; 0.3534 0.6661 0.4458; 0.5252 0.8922 0.4217; 0.3763 0.5143 0.7229; 0.4883 0.7345 0.7209; 0.3600 0.6445 0.9359; 0.4180 0.9097 0.9198; 0.6761 0.9984 0.1667; 0.8281 0.2358 0.1895; 0.6635 0.1477 0.4460; 0.8291 0.4122 0.4902; 0.6541 0.9771 0.6890; 0.8115 0.2396 0.6991; 0.6856 0.1336 0.9463; 0.8141 0.4023 0.9452; 0.6509 0.4866 0.1936; 0.8507 0.7491 0.1652; 0.6654 0.6547 0.4799; 0.8406 0.9056 0.4305; 0.6496 0.4980 0.7165; 0.8256 0.7565 0.6972; 0.6879 0.6756 0.9583; 0.8224 0.9410 0.9522"}}, "run_times": ["one phase's search with PET-MAD, and its r²SCAN+rVV10 relaxations in our DFT code, 6 runs (96 atoms): 235 to 771 s each on 8 vCPUs (AMD EPYC, Intel Xeon).", "one route's r²SCAN+rVV10 relaxations and elastic bands in our DFT code, with starts and steps from PET-MAD (96 atoms): 548 s on 8 vCPUs (Intel Xeon).", "r²SCAN+rVV10 single points in our DFT code, with a search for lower electronic states and Bader charges (96 atoms): 606 s on 8 vCPUs (AMD EPYC 9755).", "the phases, bands and saddle relaxed again in r²SCAN, in our DFT code, with steps from PET-MAD (96 atoms): 203 s on 8 vCPUs (Intel Xeon).", "r²SCAN single points in our DFT code, with a search for lower electronic states (96 atoms): 160 s on 8 vCPUs (Intel Xeon).", "the phases, bands and saddle relaxed again in PBEsol, in our DFT code, with steps from PET-MAD (96 atoms): 89 s on 8 vCPUs (AMD EPYC).", "PBEsol single points in our DFT code, with a search for lower electronic states (96 atoms): 38 s on 8 vCPUs (Intel Xeon).", "the phases, bands and saddle relaxed again in LDA, in our DFT code, with steps from PET-MAD (96 atoms): 156 s on 8 vCPUs (Intel Xeon).", "LDA single points in our DFT code, with a search for lower electronic states (96 atoms): 74 s on 8 vCPUs (Intel Xeon).", "HSE06 single points in our DFT code, with a search for lower electronic states (96 atoms): 413 s on 16 vCPUs (Intel Xeon)."]}